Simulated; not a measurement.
{"material": "amorphous HfAl₂O₅", "defect": "Sn in place of Al", "method": "These results are calculated by density functional theory, in the hybrid HSE06 unless a key names another functional. The film is modelled by 6 periodic cells, with no surface, which were chosen from 8 for a low energy and a wide gap. First the learned potential PET-MAD-S 1.6 quenched them from the melt at about 70 K/ps, with springs to keep hot anions from pairing. r²SCAN then aged each by keeping whichever of over 100 local disturbances lowered it, and r²SCAN+rVV10 relaxed it to zero stress. Plain r²SCAN then relaxed its atoms once more. Each site is a random Al atom of a cell. The film only relaxes about the defect, and isn't melted or annealed with it, so an impurity that was there during growth may be bonded otherwise. Our plane-wave PAW DFT code relaxed each charge at fixed volume and spin, first in r²SCAN (500 eV) from distorted starts and from the neighbouring charges' structures, and then in HSE06 (450 eV) from the best of those, at the k-point (¼, ¼, ¼), with Γ too for the band edges. Spin–orbit coupling and zero-point motion are left out. Charged cells have Kumagai and Oba's correction, and vertical levels that of Gake et al., both in our own code, with the film's dielectric constants from perturbation theory in r²SCAN, at Γ in one to three of its cells.", "known_error": "In our tests, mostly on vacancies, H and main-group guests in oxides and nitrides, a site's thermodynamic level in HSE06 moved by 0.05 eV in VASP at the same structures (root mean square), by 0.2 in a cell four times as large, and by 0.2 with 60% more starts, which moved a mean of six sites by 0.1. Most hardly moved, and a few by 1 eV or more. Those starts moved HSE06's vertical levels by 0.4 eV, and formation energies in both HSE06 and r²SCAN by 0.2, apart from two sites in Si₃N₄. Where we compared them, HSE06's gaps of such cells lay from about 1.5 eV under measured ones (SiO₂ and AlN) to about 1 over (Nb₂O₅), so whether a level near an edge is in a real film's gap isn't settled.", "check_against_measurements": "In HSE06, eleven vertical levels in amorphous oxides were 0.9 eV from measured absorption, photoemission and detrapping energies (root mean square), which misses our bar of 0.6, though an absorption also has the attraction that these leave out. The error in a change was 1.2 eV, against 2.1 for predicting none. HSE06's thermodynamic levels in two silicate glasses failed against redox potentials in melts: under 80% of pairs were in order, and changes were worse than predicting none. A melt compensates each charge and these cells don't, and the errors follow the defect's charge, by about 1 eV for each unit.", "definitions": "A level is the Fermi level at which two relaxed charges are equal in energy, whatever barrier lies between them. A vertical level keeps the atoms of its first charge, and has no attraction between electron and hole. Each method's edges are its own highest filled and lowest empty levels of the same cell with nothing added. They can be tail states, and they and the film's own traps can lie on the miscoordinated atoms that a fast quench leaves. U is the level at which a charge gains an electron less that at which it loses one. It is given only at sites where every carrier is on or beside the defect, and the spin on the Sn changes in both steps with no bond between anions made or broken, so its mean needn't be the difference of the mean levels. A carrier counts as spread if under about half of it lies in a sphere of 15 atoms' volume. So small a cell can't hold a shallow, hydrogen-like state. A state with no unpaired electron is spin-restricted. Each method has its own state of each charge, which is the lowest that it found, except that one with a spread carrier has to be 0.7 eV lower to count, and one with a carrier trapped elsewhere 0.5 eV. Charges that weren't tried can be lower, as the film itself can trap further carriers. A bond is any contact within 0.45 Å of the covalent radii's sum that no third atom bridges at over 80°. Formation energies have the Fermi level at the method's own valence edge, and exchange atoms with grey Sn and fcc Al. They leave out what the glass itself gained, where undoing the defect shows a gain. If the Sn held all the change, its formal valence would be the charge plus 3. An atom's spin or share is that in its Voronoi cell.", "charges_tried": ["+1", "0", "−1"], "site": "3 of 6", "place_angstrom": [4.96, 1.39, 8.42], "bonds_of_the_Al_that_was_there_in_r2scan": "O at 1.79, O at 1.80, O at 1.80, O at 1.92, O at 2.00 Å", "the_host_cells_atoms_by_number_of_bonds_in_r2scan": {"Al": {"4": 9, "5": 15, "6": 4}, "Hf": {"6": 4, "7": 8, "8": 2}, "O": {"2": 1, "3": 47, "4": 22}}, "structure_before_relaxing_made_from_the_r2scan_host": {"lattice_angstrom": [[10.481, 0.263, -0.038], [0.264, 10.59, -0.136], [-0.039, -0.135, 10.837]], "positions_angstrom": {"Al1": [2.54, 3.18, 4.39], "Al2": [7.61, 3.88, 3.61], "Al3": [4.09, 4.8, 6.17], "Al4": [2.14, 8.14, 10.09], "Al5": [4.67, 5.15, 3.28], "Al6": [9.76, 1.92, 10.57], "Al7": [1.59, 0.49, 8.94], "Al8": [3.72, 10.26, 3.5], "Al9": [9.7, 6.68, 6.04], "Al10": [6.31, 9.16, 2.06], "Al11": [3.95, 3.42, 10.56], "Al12": [9.69, 4.06, 1.84], "Al13": [10.24, 7.91, 8.89], "Al14": [7.59, 6.3, 1.47], "Al15": [0.6, 8.87, 3.81], "Al16": [2.54, 2.82, 7.79], "Al17": [7.03, 5.8, 5.54], "Al18": [2.71, 5.88, 8.88], "Al19": [3.35, 7.82, 2.44], "Al20": [9.65, 8.5, 0.91], "Al21": [8.26, 8.24, 3.76], "Al22": [1.1, 8.61, 6.72], "Al23": [0.82, 0.79, 4.53], "Al24": [1.73, 5.48, 1.15], "Al25": [1.81, 6.0, 4.28], "Al26": [3.59, 10.35, 6.35], "Al27": [10.05, 3.88, 5.13], "Hf28": [7.59, 8.49, 7.12], "Hf29": [4.67, 6.72, 10.85], "Hf30": [1.92, 1.95, 1.38], "Hf31": [9.55, 1.03, 7.12], "Hf32": [7.17, 3.52, 10.49], "Hf33": [4.58, 7.74, 7.24], "Hf34": [7.5, 0.05, 9.79], "Hf35": [8.48, 0.85, 2.29], "Hf36": [7.74, 6.49, 9.3], "Hf37": [5.11, 1.92, 2.23], "Hf38": [4.42, 10.18, 0.06], "Hf39": [10.28, 4.29, 8.42], "Hf40": [7.05, 3.12, 7.06], "Hf41": [6.4, 0.3, 5.38], "O42": [5.92, 7.19, 5.9], "O43": [7.96, 4.56, 1.71], "O44": [9.86, 8.2, 7.03], "O45": [2.31, 8.97, 3.36], "O46": [3.54, 5.99, 7.27], "O47": [9.78, 6.16, 9.02], "O48": [5.51, 3.45, 0.78], "O49": [1.46, 7.47, 8.39], "O50": [1.8, 4.37, 8.51], "O51": [10.19, 2.38, 1.48], "O52": [0.83, 7.2, 5.14], "O53": [5.82, 8.59, 0.39], "O54": [3.98, 3.45, 3.28], "O55": [5.61, 10.54, 9.31], "O56": [8.08, 6.46, 7.06], "O57": [5.83, 0.27, 1.38], "O58": [9.23, 0.88, 9.25], "O59": [10.29, 5.06, 6.48], "O60": [0.83, 10.07, 7.77], "O61": [8.57, 6.69, 4.64], "O62": [2.51, 3.87, 0.84], "O63": [0.13, 5.12, 1.5], "O64": [9.0, 2.91, 7.6], "O65": [8.76, 10.03, 0.68], "O66": [7.3, 4.57, 8.74], "O67": [1.02, 1.2, 10.51], "O68": [7.99, 1.82, 0.42], "O69": [9.35, 3.62, 10.21], "O70": [10.23, 0.31, 3.19], "O71": [5.78, 4.56, 6.37], "O72": [2.15, 6.3, 10.61], "O73": [7.14, 7.6, 2.54], "O74": [0.38, 8.28, 10.57], "O75": [5.58, 1.7, 6.75], "O76": [7.02, 2.29, 3.01], "O77": [7.91, 10.47, 7.52], "O78": [7.94, 1.5, 5.73], "O79": [4.77, 8.89, 3.0], "O80": [2.9, 8.75, 6.54], "O81": [3.98, 2.82, 8.86], "O82": [4.47, 6.33, 1.99], "O83": [0.94, 2.09, 8.15], "O84": [2.09, 6.49, 2.61], "O85": [7.81, 9.14, 5.25], "O86": [3.59, 5.64, 4.64], "O87": [0.47, 9.8, 5.34], "O88": [3.74, 1.65, 11.16], "O89": [6.23, 7.64, 8.49], "O90": [0.09, 1.95, 5.62], "O91": [8.02, 4.15, 5.43], "O92": [2.73, 9.84, 9.73], "O93": [4.16, 5.06, 9.86], "O94": [9.83, 8.37, 2.75], "O95": [8.5, 8.55, 9.11], "O96": [3.12, 0.86, 7.83], "O97": [5.28, 9.72, 6.41], "O98": [4.96, 0.77, 4.01], "O99": [6.61, 2.11, 9.07], "O100": [3.21, 0.46, 2.07], "O101": [6.57, 5.88, 0.04], "O102": [3.09, 3.32, 6.12], "O103": [1.64, 2.03, 3.42], "O104": [3.3, 8.44, 0.77], "O105": [1.22, 4.37, 4.44], "O106": [2.6, 0.41, 5.05], "O107": [7.59, 10.04, 3.11], "O108": [8.67, 7.14, 0.4], "O109": [3.78, 7.56, 9.22], "O110": [6.33, 5.11, 3.8], "O111": [9.38, 3.67, 3.52], "Sn112": [4.96, 1.39, 8.42]}}, "gap_in_hse06_ev": 5.73, "gap_in_r2scan_ev": 4.53, "levels": [{"charges": "+1/0", "above_valence_edge_in_hse06_ev": 4.41, "below_conduction_edge_in_hse06_ev": 1.32, "above_valence_edge_in_r2scan_ev": 3.51}, {"charges": "0/−1", "above_valence_edge_in_hse06_ev": 2.78, "below_conduction_edge_in_hse06_ev": 2.95, "above_valence_edge_in_r2scan_ev": 1.98}, {"charges": "+1/−1", "above_valence_edge_in_hse06_ev": 3.6, "below_conduction_edge_in_hse06_ev": 2.13, "above_valence_edge_in_r2scan_ev": 2.74}], "vertical_levels": [{"from_charge": "0", "to_charge": "+1", "above_valence_edge_in_hse06_ev": 2.54, "below_conduction_edge_in_hse06_ev": 3.19}, {"from_charge": "0", "to_charge": "−1", "above_valence_edge_in_hse06_ev": 5.13, "below_conduction_edge_in_hse06_ev": 0.6}, {"from_charge": "−1", "to_charge": "0", "above_valence_edge_in_hse06_ev": 1.18, "below_conduction_edge_in_hse06_ev": 4.55}], "u_by_charge_in_hse06_ev": {"0": -1.63}, "states_in_hse06": [{"charge": "+1", "unpaired_electrons": 0, "lowest_of_the_charges_tried_at_fermi_levels": "below 3.60 eV", "formation_energy_in_r2scan_ev": 2.62, "correction_included_in_hse06_ev": 0.31, "bonds_of_the_added_Sn": "O at 1.95, O at 1.97, O at 2.00, O at 2.06, O at 2.09, O at 2.46 Å", "unpaired_electrons_tried_in_either_method": [0], "starts": {"HSE06": 1, "r²SCAN": 9}, "largest_force_ev_per_angstrom": 0.036, "relaxed_positions_of_atoms_that_moved_over_0.15_angstrom": {"O55": [5.7, 10.39, 9.42], "O75": [5.64, 1.86, 6.55], "O96": [2.98, 0.85, 7.74], "O97": [5.23, 9.92, 6.54], "Sn112": [4.98, 1.2, 8.28]}}, {"charge": "0", "unpaired_electrons": 1, "carriers": "on or beside the defect", "formation_energy_in_r2scan_ev": 6.13, "bonds_of_the_added_Sn": "O at 2.06, O at 2.06, O at 2.08, O at 2.19, O at 2.46 Å", "atoms_with_most_spin": [{"atom": "Sn112", "spin": 0.38}, {"atom": "O75", "spin": 0.11, "from_the_added_atom_angstrom": 2.2, "bonds": "Hf at 2.00, Hf at 2.10, Sn at 2.19 Å"}, {"atom": "O96", "spin": 0.1, "from_the_added_atom_angstrom": 2.5, "bonds": "Al at 1.74, Al at 1.86, Al at 1.93, Sn at 2.46 Å"}, {"atom": "O55", "spin": 0.1, "from_the_added_atom_angstrom": 2.1, "bonds": "Sn at 2.06, Hf at 2.07, Hf at 2.13 Å"}], "other_minima": [{"uncorrected_energy_over_this_in_hse06_ev": 0.13, "unpaired_electrons": 1}], "unpaired_electrons_tried_in_either_method": [1], "starts": {"HSE06": 2, "r²SCAN": 14}, "largest_force_ev_per_angstrom": 0.027, "relaxed_positions_of_atoms_that_moved_over_0.15_angstrom": {"Al16": [2.32, 2.78, 7.75], "Al17": [6.97, 5.92, 5.49], "Al20": [9.76, 8.55, 1.0], "Hf28": [7.54, 8.64, 7.11], "Hf34": [7.55, -0.02, 10.26], "Hf35": [8.67, 0.97, 2.7], "Hf36": [7.77, 6.65, 9.33], "Hf39": [10.12, 4.3, 8.44], "Hf40": [7.05, 3.47, 7.18], "Hf41": [6.7, 0.33, 5.17], "O45": [2.41, 8.86, 3.44], "O50": [1.66, 4.39, 8.46], "O55": [5.86, 10.45, 9.47], "O56": [8.01, 6.6, 7.01], "O58": [9.02, 0.88, 9.3], "O60": [0.67, 10.0, 7.92], "O64": [8.93, 2.87, 7.42], "O65": [8.95, 10.12, 0.9], "O66": [7.6, 4.7, 8.81], "O67": [0.94, 1.04, 10.59], "O68": [7.93, 1.89, 0.54], "O70": [10.51, 0.26, 3.2], "O71": [5.71, 4.78, 6.46], "O75": [6.05, 1.93, 6.38], "O77": [8.02, 10.63, 7.04], "O78": [8.47, 1.12, 4.82], "O81": [3.72, 2.75, 8.86], "O83": [0.72, 2.1, 8.3], "O85": [7.75, 8.99, 5.17], "O90": [0.26, 2.0, 5.66], "O95": [8.5, 8.72, 9.11], "O96": [2.68, 0.89, 7.61], "O99": [6.5, 2.46, 9.03], "Sn112": [5.03, 1.27, 8.2]}}, {"charge": "−1", "unpaired_electrons": 0, "carriers": "on or beside the defect", "lowest_of_the_charges_tried_at_fermi_levels": "above 3.60 eV", "formation_energy_in_r2scan_ev": 8.11, "correction_included_in_hse06_ev": -0.08, "bonds_of_the_added_Sn": "O at 2.05, O at 2.08, O at 2.24, O at 2.25 Å", "unpaired_electrons_tried_in_either_method": [0, 2], "starts": {"HSE06": 1, "r²SCAN": 31}, "largest_force_ev_per_angstrom": 0.036, "relaxed_positions_of_atoms_that_moved_over_0.15_angstrom": {"Al1": [2.58, 3.35, 4.39], "Al2": [7.39, 3.5, 4.25], "Al9": [9.58, 6.81, 6.09], "Al12": [9.6, 4.1, 2.1], "Al13": [10.21, 8.14, 8.82], "Al14": [7.69, 6.37, 1.36], "Al15": [0.75, 8.91, 3.83], "Al16": [2.33, 2.81, 7.8], "Al20": [9.73, 8.63, 0.93], "Al23": [0.97, 0.85, 4.54], "Hf28": [7.37, 8.86, 7.09], "Hf32": [7.25, 3.68, 10.6], "Hf34": [7.47, 0.24, 10.15], "Hf35": [8.77, 0.97, 2.53], "Hf36": [7.72, 6.73, 9.23], "Hf39": [10.09, 4.4, 8.43], "Hf40": [7.02, 3.31, 7.26], "Hf41": [6.85, 0.43, 4.94], "O42": [5.66, 7.11, 5.78], "O43": [8.03, 4.67, 1.55], "O45": [2.48, 8.83, 3.47], "O46": [3.35, 5.98, 7.26], "O47": [9.72, 6.37, 8.95], "O50": [1.63, 4.37, 8.51], "O56": [7.95, 6.8, 7.02], "O57": [5.9, 0.25, 1.24], "O59": [10.26, 5.22, 6.5], "O60": [0.75, 10.01, 7.89], "O63": [0.08, 5.14, 1.7], "O64": [8.99, 2.91, 7.44], "O65": [8.92, 10.19, 0.77], "O66": [7.6, 4.73, 8.79], "O67": [0.96, 1.07, 10.62], "O68": [8.05, 1.95, 0.55], "O70": [10.71, 0.28, 3.05], "O71": [5.68, 4.68, 6.7], "O75": [6.63, 2.38, 5.49], "O77": [7.99, 10.85, 6.91], "O78": [8.69, 1.01, 4.56], "O81": [3.68, 2.73, 8.96], "O83": [0.79, 2.03, 8.26], "O85": [7.68, 9.01, 5.16], "O86": [3.51, 5.44, 4.62], "O87": [0.61, 9.9, 5.37], "O89": [6.14, 7.76, 8.44], "O90": [0.26, 2.05, 5.67], "O91": [8.01, 4.41, 5.73], "O95": [8.42, 8.85, 9.0], "O96": [2.87, 0.82, 7.71], "O97": [5.3, 9.72, 6.6], "O98": [5.06, 0.66, 3.9], "O99": [6.74, 2.28, 9.21], "O106": [2.73, 0.38, 4.98], "O107": [7.65, 9.97, 2.98], "O108": [8.68, 7.36, 0.32], "O110": [6.31, 4.95, 3.99], "O111": [9.15, 3.65, 3.72], "Sn112": [5.0, 1.39, 8.1]}}]}